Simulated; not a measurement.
{"material": "amorphous SiO₂/largely crystalline HfO₂ with an oxide layer of 75% Pr and 25% P", "family": "dipole layers between amorphous silica and largely crystalline hafnia", "design": {"dopant": "Pr", "codopant": "P", "share": 25}, "added_cations_1e14_per_cm2": {"P": 1.81, "Pr": 5.44}, "method": "Learned potentials made this structure. NEP89 quenched the two films, and PET-MAD relaxed them, and then, with every mass set to 25 u, melted the middle of the stack at 5000 K, held it at 3200 K for 4.5 ps, cooled it to 1400 K in 9 ps and then to 100 K, and relaxed it. r²SCAN in our DFT code at 500 eV (PAW, Γ point, dipole correction) then relaxed it for up to 12 steps, towards 0.12 eV/Å. Atoms tagged 0 stayed where the potentials put them, and those tagged 2 moved as one body. The undoped stacks' and crystalline oxides' values were calculated beforehand in our DFT code, with the same PAW files. A threshold shift is the vacuum step of a blank, which is the same stack with a layer of HfO₂, less this stack's. The learned potential is poor for open 4f shells, so it melted La in place of Pr, and only the DFT relaxation tells the two apart. There Pr is trivalent, with its 4f electrons held in the core, so their levels are left out of the gap. In trials with P alone, no chain of bonds joined the silica to the hafnia in 3 of 16 cells. The shift of such a cell is that of two separate faces with the oxide between them, and not of a bonded gate stack.", "check_against_measurements": "This method missed its check: for six elements, differences between mean shifts were 0.32 V off, where 0.25 was allowed and predicting no change gives 0.44. That supports a large change's direction, and not its size. The other quantities are unchecked. No measured shift was compared for P. No measured shift was compared for Pr.", "limits": "There is no silicon channel, gate metal or fixed charge, and the layer was put at the interface by hand. The potentials have no explicit long-range electrostatics. PET-MAD's energies favour large dipoles more than r²SCAN's do, so it probably exaggerates differences between layers. The slab's free faces can set its gap. The melt's height is fixed by an assumed volume for each oxide, which the added thickness mostly repeats.", "note": "This is one small glass. Its step scatters from glass to glass by 0.6 to 1.2 V, depending on the layer, so only the mean of many is a prediction. A state's shares are as our DFT code divides it among the atoms, and another division would give other shares.", "caution": "Some of these results are doubtful; see the notes after them.", "zero_of_the_shifts": "The blank only adds HfO₂ to HfO₂, which should shift nothing, yet its vacuum step lies 0.26 ± 0.05 V from that of the stack with no layer, for an unknown cause. So the zero of these shifts is unsure by about that much, and those from the blank were mostly more negative than the measured ones.", "threshold_shift_of_all_cells_V": {"mean": -0.484, "standard_error": 0.085, "cells": 127, "mean_from_the_stack_with_no_layer": -0.223}, "r2SCAN": {"vacuum_step_hafnia_less_silica_eV": -1.329, "slab_gap_eV": 4.059, "highest_filled_state_shares": {"Si": 0.02, "O": 0.95, "Hf": 0.0, "Pr": 0.02, "P": 0.0}, "lowest_empty_state_shares": {"Si": 0.0, "O": 0.39, "Hf": 0.61, "Pr": 0.0, "P": 0.0}, "threshold_shift_V": -0.584, "largest_force_left_eV_per_angstrom": 0.116, "dopants": {"P": {"effective_coordination_number": 3.92, "oxygen_bond_angstrom": 1.543, "share_of_its_oxygens_on_Si": 0.12, "share_of_its_oxygens_on_Hf": 0.38}, "Pr": {"effective_coordination_number": 5.31, "oxygen_bond_angstrom": 2.388, "share_of_its_oxygens_on_Si": 0.36, "share_of_its_oxygens_on_Hf": 0.44}}, "Si_O_Si_bridges": 44, "oxygens_on_one_Si": 8, "O_O_bonds": 0}, "structure_from_the_learned_potentials": {"cell_angstrom": [10.5, 10.5, 30.0], "elements": "Si Si O O O O Si Si O Si Si Si O O Si O O O O O Si Si Si O Si Si O O Si Si O Si O O O O O Si Si O O O O O O O O O O O Si O Si O O O Si O O O Si O O O O O O O O Si Si O O O O O O O O Hf Hf O Hf Hf O O Hf O O Hf Hf O O O Hf O O O O O O O Hf O O Hf Hf Hf Hf O O Hf Hf O O O Hf Hf O O O O O O Hf O O Hf Hf O O O O Hf O O Hf O O O Hf O Hf O O O O Pr O O O O Pr O O Pr Pr O P O O Pr Pr P O O", "tags": "0101000101110111110101010110000011101111000110111011010110100001100110101222221122222221122112121212111111122221122122211121221212122111112211111111111111111111111111", "positions_angstrom": [[0.085, 1.847, 6.428], [1.136, 8.256, 9.488], [5.733, 1.923, 9.091], [1.478, 2.799, 11.799], [9.48, 2.924, 5.797], [9.494, 8.159, 6.368], [8.336, 3.964, 6.424], [2.421, 8.695, 12.176], [6.788, 7.422, 6.138], [3.085, 2.888, 11.558], [6.758, 1.951, 10.341], [4.124, 0.543, 13.386], [6.843, 3.628, 5.849], [5.45, 5.746, 11.313], [4.794, 7.219, 11.272], [3.832, 4.121, 12.354], [7.695, 4.98, 15.566], [1.69, 9.094, 10.771], [8.656, 5.58, 6.32], [5.728, 8.173, 12.167], [0.212, 9.227, 6.719], [0.356, 3.964, 11.359], [4.4, 2.756, 8.696], [9.632, 4.191, 12.498], [8.275, 7.118, 6.8], [8.794, 7.146, 9.888], [1.451, 8.281, 13.345], [4.267, 8.167, 5.357], [3.259, 9.254, 6.107], [3.869, 7.798, 8.475], [1.657, 8.867, 5.996], [5.261, 3.991, 6.11], [8.255, 1.392, 13.309], [8.697, 5.797, 10.789], [3.513, 9.742, 12.674], [4.216, 2.88, 5.485], [5.75, 0.367, 13.663], [7.149, 0.367, 12.81], [9.048, 5.76, 12.426], [3.516, 3.108, 10.004], [1.594, 2.156, 5.879], [10.28, 0.24, 6.232], [2.362, 7.375, 8.903], [4.787, 7.86, 9.794], [3.289, 7.288, 11.88], [8.092, 7.309, 8.42], [8.277, 1.856, 9.775], [3.836, 1.632, 12.22], [6.282, 3.274, 11.182], [3.715, 9.208, 7.678], [6.52, 4.025, 15.124], [8.018, 8.248, 10.79], [5.203, 6.975, 6.036], [6.168, 4.236, 13.542], [8.313, 3.641, 8.004], [7.802, 9.355, 13.065], [7.322, 8.029, 12.236], [0.012, 2.103, 8.03], [10.385, 7.338, 9.86], [4.516, 6.73, 7.476], [3.172, 1.799, 6.156], [5.078, 5.465, 5.41], [3.427, 1.845, 7.767], [1.26, 5.273, 11.395], [10.188, 3.58, 9.961], [3.462, 0.288, 5.6], [4.916, 3.97, 7.722], [3.654, 0.825, 14.888], [6.666, 0.64, 11.291], [9.313, 2.744, 8.898], [5.465, 4.331, 12.115], [0.502, 9.185, 8.338], [8.215, 0.908, 18.913], [4.27, 4.362, 22.83], [1.793, 2.606, 24.588], [4.602, 6.111, 24.642], [9.852, 2.604, 24.643], [1.793, 6.109, 24.589], [3.031, 0.869, 19.093], [8.898, 1.542, 15.205], [3.159, 9.608, 23.115], [7.042, 9.61, 24.587], [5.747, 7.857, 24.217], [0.496, 4.354, 24.218], [4.27, 0.859, 22.831], [1.742, 7.859, 22.63], [0.495, 7.855, 24.216], [2.678, 7.775, 18.982], [5.61, 6.766, 16.632], [0.498, 0.855, 24.218], [8.41, 9.607, 23.115], [9.419, 7.279, 16.31], [0.264, 0.723, 18.768], [9.522, 0.856, 22.83], [4.203, 2.652, 19.474], [6.992, 7.855, 22.63], [5.63, 2.62, 20.891], [1.793, 9.607, 24.588], [0.095, 0.58, 15.024], [7.044, 6.11, 24.59], [8.027, 10.48, 15.879], [2.814, 9.559, 20.939], [6.996, 4.263, 20.486], [0.694, 4.71, 15.846], [2.883, 4.207, 19.108], [1.32, 7.857, 20.546], [1.469, 4.365, 20.532], [3.158, 6.111, 23.115], [5.745, 0.858, 24.218], [4.601, 9.608, 24.642], [7.04, 2.607, 24.587], [4.047, 9.387, 19.247], [9.424, 9.681, 19.324], [9.853, 6.105, 24.64], [1.742, 4.358, 22.632], [5.215, 7.526, 19.513], [8.409, 2.605, 23.116], [8.409, 6.106, 23.115], [4.599, 2.611, 24.643], [0.062, 8.104, 18.922], [2.875, 2.54, 21.037], [6.885, 2.498, 15.524], [9.52, 4.354, 22.831], [8.163, 4.118, 18.854], [3.159, 2.61, 23.115], [6.992, 0.857, 22.631], [0.293, 9.675, 20.861], [5.744, 4.359, 24.219], [9.433, 2.558, 19.055], [6.989, 4.359, 22.632], [7.644, 6.158, 20.85], [1.742, 0.86, 22.63], [9.52, 7.857, 22.828], [6.884, 8.058, 20.49], [5.408, 4.613, 19.278], [3.008, 6.05, 20.97], [6.787, 0.977, 20.4], [8.215, 2.58, 20.916], [4.271, 7.86, 22.828], [9.852, 9.605, 24.642], [1.529, 0.837, 20.488], [1.261, 8.712, 16.093], [3.937, 6.012, 19.16], [5.63, 9.814, 20.454], [7.69, 6.612, 12.935], [3.875, 6.304, 14.752], [5.606, 1.431, 18.643], [1.014, 6.865, 17.206], [4.187, 9.699, 17.33], [1.834, 2.672, 16.81], [10.112, 6.605, 13.262], [0.35, 2.643, 20.519], [5.807, 0.523, 16.377], [3.39, 5.825, 17.141], [7.869, 8.371, 18.812], [1.83, 5.872, 13.473], [7.822, 6.24, 17.409], [0.388, 4.161, 18.321], [0.64, 3.589, 16.868], [8.146, 9.706, 20.988], [0.452, 6.03, 20.535], [1.981, 0.302, 16.515], [9.908, 8.758, 14.65], [4.51, 5.894, 16.054], [5.083, 4.413, 15.92], [9.788, 2.73, 16.783]]}, "structure_after_r2SCAN": {"cell_angstrom": [10.5, 10.5, 30.0], "elements": "Si Si O O O O Si Si O Si Si Si O O Si O O O O O Si Si Si O Si Si O O Si Si O Si O O O O O Si Si O O O O O O O O O O O Si O Si O O O Si O O O Si O O O O O O O O Si Si O O O O O O O O Hf Hf O Hf Hf O O Hf O O Hf Hf O O O Hf O O O O O O O Hf O O Hf Hf Hf Hf O O Hf Hf O O O Hf Hf O O O O O O Hf O O Hf Hf O O O O Hf O O Hf O O O Hf O Hf O O O O Pr O O O O Pr O O Pr Pr O P O O Pr Pr P O O", "tags": "0101000101110111110101010110000011101111000110111011010110100001100110101222221122222221122112121212111111122221122122211121221212122111112211111111111111111111111111", "positions_angstrom": [[0.085, 1.847, 6.428], [1.156, 8.285, 9.494], [5.733, 1.923, 9.091], [1.477, 2.85, 11.804], [9.48, 2.924, 5.797], [9.494, 8.159, 6.368], [8.336, 3.964, 6.424], [2.448, 8.773, 12.142], [6.788, 7.422, 6.138], [3.077, 2.948, 11.532], [6.753, 1.975, 10.341], [4.119, 0.647, 13.364], [6.843, 3.628, 5.849], [5.433, 5.789, 11.27], [4.794, 7.267, 11.258], [3.829, 4.164, 12.341], [7.768, 5.158, 15.458], [1.758, 9.18, 10.719], [8.656, 5.58, 6.32], [5.717, 8.225, 12.16], [0.212, 9.227, 6.719], [0.36, 4.017, 11.344], [4.4, 2.756, 8.696], [9.67, 4.285, 12.517], [8.275, 7.118, 6.8], [8.797, 7.19, 9.892], [1.42, 8.358, 13.255], [4.267, 8.167, 5.357], [3.259, 9.254, 6.107], [3.869, 7.798, 8.475], [1.657, 8.867, 5.996], [5.261, 3.991, 6.11], [8.214, 1.476, 13.282], [8.697, 5.831, 10.776], [3.509, 9.805, 12.733], [4.216, 2.88, 5.485], [5.739, 0.443, 13.678], [7.129, 0.417, 12.807], [9.037, 5.837, 12.415], [3.512, 3.165, 9.98], [1.594, 2.156, 5.879], [10.28, 0.24, 6.232], [2.362, 7.375, 8.903], [4.797, 7.903, 9.779], [3.284, 7.356, 11.85], [8.092, 7.309, 8.42], [8.272, 1.859, 9.774], [3.849, 1.675, 12.148], [6.287, 3.312, 11.174], [3.715, 9.208, 7.678], [6.534, 4.251, 15.097], [8.01, 8.293, 10.788], [5.203, 6.975, 6.036], [6.15, 4.344, 13.519], [8.313, 3.641, 8.004], [7.792, 9.409, 13.067], [7.309, 8.077, 12.232], [0.012, 2.103, 8.03], [10.388, 7.414, 9.921], [4.516, 6.73, 7.476], [3.172, 1.799, 6.156], [5.078, 5.465, 5.41], [3.427, 1.845, 7.767], [1.273, 5.315, 11.325], [10.167, 3.584, 9.974], [3.462, 0.288, 5.6], [4.916, 3.97, 7.722], [3.649, 1.057, 14.841], [6.644, 0.662, 11.289], [9.313, 2.744, 8.898], [5.458, 4.384, 12.086], [0.502, 9.185, 8.338], [8.074, 1.31, 18.763], [4.069, 4.764, 22.694], [1.592, 3.008, 24.452], [4.401, 6.513, 24.506], [9.651, 3.006, 24.507], [1.592, 6.511, 24.453], [2.891, 1.234, 18.971], [8.859, 1.746, 15.158], [2.958, 10.01, 22.979], [6.841, 10.012, 24.451], [5.546, 8.259, 24.081], [0.294, 4.756, 24.082], [4.068, 1.261, 22.695], [1.541, 8.261, 22.494], [0.294, 8.257, 24.08], [2.549, 8.132, 18.885], [5.683, 7.204, 16.238], [0.297, 1.256, 24.082], [8.209, 10.009, 22.979], [9.441, 7.535, 16.197], [0.134, 1.116, 18.622], [9.321, 1.258, 22.694], [4.061, 3.038, 19.323], [6.791, 8.257, 22.494], [5.469, 3.0, 20.744], [1.592, 10.008, 24.452], [0.067, 0.834, 14.963], [6.843, 6.512, 24.454], [8.018, 10.686, 15.873], [2.636, 9.953, 20.819], [6.866, 4.661, 20.346], [0.762, 5.048, 15.72], [2.75, 4.621, 18.953], [1.15, 8.255, 20.408], [1.326, 4.76, 20.385], [2.957, 6.513, 22.979], [5.544, 1.259, 24.082], [4.4, 10.009, 24.506], [6.839, 3.008, 24.451], [3.907, 9.743, 19.167], [9.287, 10.071, 19.157], [9.652, 6.507, 24.504], [1.541, 4.76, 22.496], [5.104, 7.901, 19.381], [8.208, 3.006, 22.98], [8.208, 6.508, 22.979], [4.398, 3.013, 24.507], [-0.026, 8.533, 18.747], [2.71, 2.948, 20.885], [6.841, 2.717, 15.527], [9.319, 4.755, 22.695], [8.049, 4.545, 18.715], [2.958, 3.012, 22.979], [6.791, 1.259, 22.495], [0.116, 10.077, 20.722], [5.543, 4.761, 24.083], [9.291, 2.96, 18.892], [6.788, 4.761, 22.496], [7.512, 6.546, 20.751], [1.541, 1.262, 22.494], [9.319, 8.258, 22.692], [6.768, 8.442, 20.343], [5.288, 5.011, 19.165], [2.841, 6.43, 20.86], [6.638, 1.372, 20.248], [8.055, 2.974, 20.768], [4.07, 8.261, 22.692], [9.651, 10.007, 24.506], [1.365, 1.236, 20.341], [1.304, 8.983, 15.957], [3.823, 6.395, 19.069], [5.501, 10.196, 20.32], [7.65, 6.645, 12.9], [3.847, 6.48, 14.568], [5.469, 1.815, 18.493], [0.999, 7.183, 17.129], [4.067, 10.018, 17.267], [1.774, 2.988, 16.734], [10.069, 6.747, 13.218], [0.188, 3.049, 20.366], [5.779, 0.744, 16.306], [3.483, 6.318, 17.016], [7.757, 8.71, 18.667], [1.773, 5.98, 13.418], [7.752, 6.574, 17.218], [0.29, 4.549, 18.155], [0.599, 3.923, 16.74], [7.996, 10.1, 20.835], [0.303, 6.422, 20.346], [1.958, 0.61, 16.429], [9.974, 8.984, 14.531], [4.553, 6.258, 15.873], [5.151, 4.777, 15.916], [9.743, 3.084, 16.617]]}, "notes_on_the_results": {"known_limit": "Where our DFT code holds a lanthanide's 4f shell in the core, it uses pslibrary's PAW files with an added f projector. That projector was set by agreement with VASP, so a repeat in VASP isn't wholly independent. "}, "run_times": ["melt and quench of 2 cells with the learned potential PET-MAD, 64 runs (166 atoms): 2,110 to 5,185 s each on 4 vCPUs (AMD EPYC, Intel Xeon).", "r²SCAN relaxation in our DFT code, 127 runs (166 atoms): 153 to 1,042 s each on 16 vCPUs (AMD EPYC, Intel Xeon).", "HSE06 single point in our DFT code, 4 runs (166 atoms): 473 to 722 s each on 16 vCPUs (AMD EPYC)."]}